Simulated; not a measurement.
{"fragment": "SiH2I2", "formula": "SiH2I2", "covered_by": "CH3*, 6 in the cell, or 4.8 a nm²", "face": "tetragonal WSi₂(112)", "about": "Part of a network of reactions for the thermal atomic layer deposition of WSi2 on itself. The slab was cut from the crystal at rev-vdW-DF2's lattice (a = 3.226, c = 7.858 Å), and is 8.4 Å thick, with its lowest 57% of atoms held and Si outermost. In rev-vdW-DF2 it had the lowest surface energy of 19 endings of 9 low-index faces that aren't polar, each in its smallest cell, at chemical potentials midway between those of the film's equilibria with its two neighbouring solids. In rev-vdW-DF2's tests of this slab with Cl, CO and an adatom, a finer k-mesh than the energies' moved an energy of adsorption by up to 0.005 eV (0.3%), a wider cell (where the site was the same) by 0.04 eV (2.4%), and more held layers by 0.09 eV (5.5%), where the percentages are of those energies' mean size. Its outer atoms shift off their symmetric places, in patterns that lie within 0.02 eV a cell of one another. The film is taken to be this form of the crystal, though it may grow in another, or be amorphous.", "method": "Plane-wave PAW DFT in our DFT code. rev-vdW-DF2 made the structures and vibrations, from starts that learned potentials proposed, and r²SCAN+rVV10, optB88-vdW and RPBE are single points on those structures. optB88-vdW is close kin to rev-vdW-DF2, so their agreement shows little. RPBE has no dispersion, so it binds large fragments too weakly, to the slab and to each other. A star marks what is adsorbed. Energies are electronic, with no zero-point energy unless they say so. PET-MAD ran with D3 dispersion. The slab is W24Si60, with its lowest 48 atoms held, in a cell of 1.24 nm² by 27.5 Å, with a dipole correction. Its k-mesh is 2×2 shifted for structures and 3×3 for energies, which are extrapolated from a Gaussian smearing of 0.2 eV. Each energy had a search for lower electronic states. rev-vdW-DF2's also tested for a magnet, and the other methods have spin only where it found one. In a bond or a structure the slab's atoms are marked (s) and the layer's (l), and z is from the slab's highest atom under the layer alone. Atoms count as bonded within 1.22 times the sum of their covalent radii plus 0.1 Å, and hollows of different stacking aren't told apart. Wavenumbers are with the slab held still, so by the reduced mass the stretch of a bond to one of its atoms is too low, by up to about half where that atom is much the lighter. The layer is held still too, so the stretch of a heavy atom's bond to one of its light atoms can be several times too low. The layer's copies are spectators, and whatever the equation names is added to them. Every structure has that same count, which stay whole on the slab but are arranged anew, and its energy is taken against the layer alone, as its own search arranged it, which needn't be the lowest way. What is added can squeeze the spectators into the rest of a small cell, which can cost more than on a wide face at this coverage. Only a metal atom that is added, bare or in a complex, may bond to spectators, and not if one of its ligands is their like. Any other bond to one counts as another species, and so as another step. Whether such a layer would form, or last at a process's temperature, isn't tested here.", "the_layer_alone_in_rev-vdW-DF2": {"copies_by_their_bonds": {"C to 1 Si": 6}}, "known_errors": ["Against 9 binding energies of H, O and small molecules on Ru, Rh and Ir, derived from measurements, the mean absolute error was 0.33 eV (29% of the mean size) in rev-vdW-DF2, 0.49 (43%) in r²SCAN+rVV10, 0.33 (29%) in optB88-vdW and 0.29 (25%) in RPBE. In rev-vdW-DF2, all of them were too strong. RPBE's error is mostly that of NH₃ and two alkanes, which it binds too weakly or not at all. In rev-vdW-DF2, 7 differences between them of over 0.2 eV (0.61 on average) were 25% off, and 100% had the right sign. So rev-vdW-DF2 missed our pass mark (0.2 eV and 25%, with differences under 50% off and 85% right in sign). Trends between faces are barely tested. No measured case had a halogen, a precursor or a large ligand, or was on Mo or a compound.", "That check is of clean faces. Among spectators only two values were checked, water's binding among O on Ru and CO's barrier to burning among O on Rh (with 0.44 of a layer, against the measured 0.5), and the mean absolute error was 0.18 eV (20% of the mean size) in rev-vdW-DF2, 0.33 (37%) in r²SCAN+rVV10, 0.18 (21%) in optB88-vdW and 0.27 (30%) in RPBE. These are too few for a pass.", "A lower arrangement may exist. A fragment that is no step's reactant has seldom had such a start.", "Of 161 random states and tops on covered faces, a search twice as long from another seed found one lower by over 0.1 eV for 29 (18%), by 1.12 eV at most, and only a higher one for 25. It found one for 1 of the 2 that had none.", "In 14 random cases with no spin in the narrower cells, VASP's r²SCAN+rVV10 gave the saddles' heights over their two ends within 0.008 eV of this program's on average (1.0% of their mean size), and 0.04 eV at worst."], "search": "The learned potential PET-MAD relaxed 56 starts, and then 48 changes to the lowest. The starts brought the free molecule down onto the layer or into a hole in it, or took its poses from the clean face, so a lower form may lie behind a barrier. Another learned potential relaxed the lowest again. DFT relaxed 4 of the proposed structures.", "reaction": "SiH2I2(g) → SiH2I2*", "its_energy_eV": {"covered": {"rev-vdW-DF2": -0.33, "r²SCAN+rVV10": -0.36, "optB88-vdW": -0.45, "RPBE": 0.18, "range": "0.63 eV, 191% of their mean size (0.12 eV without RPBE)", "signs": "differ, but only by RPBE's"}, "clean": {"rev-vdW-DF2": -0.63, "r²SCAN+rVV10": -0.66, "optB88-vdW": -0.7, "RPBE": 0.18}}, "rise_from_the_clean_face_eV": {"rev-vdW-DF2": 0.3, "r²SCAN+rVV10": 0.3, "optB88-vdW": 0.25, "RPBE": -0.01, "range": "0.31 eV, 144% of their mean size (0.05 eV without RPBE)", "signs": "too near zero to tell"}, "in_rev-vdW-DF2": {"bonded": "it lies clear of the slab", "bonded_on_the_clean_face": "no bond to the slab", "bonds_to_the_slab_Å": "none, and the nearest contact is 5.09 Å", "own_bonds_Å": {"I1–Si2": 2.45, "Si2–H3": 1.49, "Si2–H4": 1.49, "Si2–I5": 2.46}, "bader_charge_e": 0.03, "bader_charges_e": {"I1": -0.51, "Si2": 2.28, "H3": -0.62, "H4": -0.62, "I5": -0.5}, "work_function_eV": {"the_layer_alone": 4.12, "with_it": 3.99}, "wavenumbers_cm-1": "15 17 19 21 25 57 83 310 375 478 639 760 896 2175 2199", "to_the_nearest_spectators_Å": ["I5–H(l) 3.24", "I5–H(l) 3.29", "I1–H(l) 3.48"], "structure_Å": "I1 0.00 0.00 4.71; Si2 2.21 0.69 5.53; H3 3.21 -0.32 5.08; H4 2.14 0.78 7.01; I5 2.89 2.88 4.67; H(l) 0.71 2.65 2.29; H(l) 2.81 0.65 2.26; H(l) -2.39 -0.60 2.26"}, "run_times": ["a search for a fragment's layers with the learned potential PET-MAD (156 atoms): 7,983 s on 16 vCPUs (AMD EPYC).", "anneals by molecular dynamics, and relaxations with a learned potential, and not DFT (108 atoms): 103 s on one shared H100.", "relaxations with a learned potential, and not DFT, 2 runs (108 to 113 atoms): 1 to 2 s each on one shared H100.", "rev-vdW-DF2 relaxation of a slab in our DFT code, 5 runs (108 to 113 atoms): 108 to 243 s each on 16 vCPUs (AMD EPYC, Intel Xeon).", "rev-vdW-DF2 single point on a slab in our DFT code, with a search for lower electronic states, 4 runs (108 to 113 atoms): 53 to 405 s each on 16 vCPUs (AMD EPYC, Intel Xeon).", "a search for a fragment's poses with the learned potential PET-MAD (89 atoms): 413 s on 16 vCPUs (AMD EPYC).", "a search for a fragment's poses among spectators with the learned potential PET-MAD (113 atoms): 880 s on 16 vCPUs (Intel Xeon).", "r²SCAN+rVV10 single point on a slab in our DFT code, with a search for lower electronic states, 2 runs (108 to 113 atoms): 222 to 257 s each on 16 vCPUs (Intel Xeon).", "optB88-vdW single point on a slab in our DFT code, with a search for lower electronic states, 2 runs (108 to 113 atoms): 39 to 49 s each on 16 vCPUs (AMD EPYC).", "RPBE single point on a slab in our DFT code, with a search for lower electronic states, 2 runs (108 to 113 atoms): 44 to 92 s each on 16 vCPUs (Intel Xeon).", "rev-vdW-DF2 force constants of an adsorbate by finite differences in our DFT code (113 atoms): 440 s on 16 vCPUs (AMD EPYC)."]}